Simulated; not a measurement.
{"formula": "Mg4In4Ga", "space_group": "I4/mmm", "property": "plasma frequency and Fermi velocity", "method": {"name": "r²SCAN", "program": "The DFT code and BoltzTraP2 26.3.1", "known_error": "In our tests on 28 metals, its plasma frequencies missed the measured ones by 13% in the median and were mostly too high, most of all in the magnets Fe and FeSn, at 1.7 and 2.6 times the measured."}, "notes": ["BoltzTraP2 interpolated the bands from 1739 irreducible k-points. The sums over the Fermi surface are at 300 K, without spin–orbit coupling. The plasma frequency is Drude's, unscreened. All electrons are taken to have one mean free path λ, which isn't calculated. Correlations that make electrons heavier are left out."], "structure": {"cell": {"a": 9.43, "c": 4.575}, "sites": [["Mg", "8i", 0.3266, 0, 0], ["In", "8h", 0.3334, 0.3334, 0], ["Ga", "2a", 0, 0, 0]], "relaxed_in": "r²SCAN", "starting_structure": "a calculated one from the Alexandria database"}, "values": {"plasma_frequency_eV": 7.4, "rms_fermi_velocity_1e5_m_per_s": 11.5, "resistivity_times_mean_free_path_1e-16_ohm_m2": 10.9, "lowest_plasma_frequency_eV": 7.21, "highest_plasma_frequency_eV": 7.49, "resistivity_times_mean_free_path_along_best_axis_1e-16_ohm_m2": 10.8, "resistivity_times_mean_free_path_along_worst_axis_1e-16_ohm_m2": 11.3}, "ground_state": {"method": "r²SCAN", "program": "dft", "energy_above_hull_meV_per_atom": 70, "magnetic_order": "none"}, "notes_on_the_results": {"notes": ["The plasma frequency is 7.49 eV in the ab plane and 7.21 along c, with a root mean square of 7.40. On their own k-mesh, these sums have 0.36 states per eV and atom at the Fermi level.", "The resistivity times λ is 10.8 × 10⁻¹⁶ Ω m² in the ab plane and 11.3 along c, with a harmonic mean of 10.9."]}, "run_times": {"this_property": ["r²SCAN single point with band energies (9 atoms, 320 k-points, bands at 46 k-points): 17 s on 4 vCPUs (Intel Xeon).", "r²SCAN single point with band energies, 8 runs (9 atoms, 320 k-points): from 9 s (bands at 261 k-points) to 37 s (bands at 1,739 k-points) on 16 vCPUs, summing to 2.0 min.", "BoltzTraP2, band interpolation and Boltzmann transport, 5 runs (9 atoms, 6 bands): from 12 s (46 irreducible k-points) to 29 s (1,739 irreducible k-points) on 4 vCPUs (Intel Xeon), summing to 84 s.", "Together these used 39 vCPU-minutes."]}}